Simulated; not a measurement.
{"formula": "BaAu3Zn2", "space_group": "Cmcm", "property": "orbital make-up of the electronic states", "method": {"name": "r²SCAN, with Löwdin's projections of the states", "program": "our DFT code", "known_error": "In our tests on 61 crystals, our DFT code and VASP agreed within 0.05 eV on a centre and 1 point on a share nine times in ten, but another choice of orbitals often changes a share by 10 to 60% of itself, and typically moves a centre by 0.1 eV, or by 0.3 for an early metal's d and 0.7 for a metal's p."}, "notes": ["Our DFT code projects the states on free atoms' orbitals, made orthogonal by Löwdin's method, and our own script averages over energy, so counts and shares are approximate.", "A shell's centre is the mean energy of the middle 80% of its filled states, over all its element's atoms, and its marks are the means around their 10% and 90% points. Its count includes its share of the bonds, so a formally empty shell has one too.", "In our tests against measurement (in arXiv:1505.05245 and arXiv:2007.11150), r²SCAN put the d states of Zn and Cd 1.6 to 3.2 eV too high.", "Energies are from the Fermi level, and states are counted down to −12 eV, or −17 for Ba 5p and Zn 3d. A shell may have gaps between its marks, so its centre is a mean and needn't be a level. Weight in a distant band can pull a mark far out, and the centre too.", "Densities of states are of both spins, and are converged to about 5%, except beside narrow peaks and in dips. Those at the Fermi level are averaged over about 0.1 eV, so beside a steep edge they take in its tail.", "The empty d shell of Ba is projected on for the shares, and not for the counts.", "The d shell of Ba is wide enough to take in part of the neighbours' states, so its weight at the Fermi level can be too high.", "These states are calculated without spin–orbit coupling, which would split Au 5d and Ba 5p."], "caution": "Some of these results are doubtful; see the notes after them.", "values": {"filled_shells": {"Ba 5p": {"electrons_per_atom": 6.0, "centre_eV": -14.14, "lower_mark_eV": -14.3, "upper_mark_eV": -14.0}, "Au 5d": {"electrons_per_atom": 9.8, "centre_eV": -4.76, "lower_mark_eV": -6.3, "upper_mark_eV": -3.6}, "Zn 3d": {"electrons_per_atom": 10.0, "centre_eV": -7.6, "lower_mark_eV": -8.0, "upper_mark_eV": -6.6}}, "states_at_the_fermi_level_per_eV_per_atom": 0.36, "mean_states_per_eV_per_atom_in_ranges_from_the_fermi_level": {"−1.5 to 0 eV": 0.27, "−0.3 to 0 eV": 0.31, "0 to 0.3 eV": 0.43, "0 to 1.5 eV": 0.45}, "shares_at_the_fermi_level_percent": {"Ba 5d": 32, "Au 5d": 7, "Zn 3d": 1, "the rest": 60}, "states_at_the_fermi_level_per_eV_per_atom_of_its_element": {"Ba 5d": 0.68, "Au 5d": 0.052, "Zn 3d": 0.007}}, "structure": {"cell": {"a": 10.968, "b": 8.642, "c": 5.489}, "sites": [["Ba", "4c", 0, 0.178, 0.25], ["Au", "4c", 0, 0.5724, 0.25], ["Au", "8g", 0.1918, 0.7842, 0.25], ["Zn", "8e", 0.2972, 0, 0]], "relaxed_in": "r²SCAN", "starting_structure": "a calculated one from the Open Quantum Materials Database"}, "ground_state": {"method": "r²SCAN", "program": "our DFT code", "energy_above_hull_meV_per_atom": 0, "magnetic_order": "none"}, "notes_on_the_results": {"notes": ["Within 1.5 eV of the Fermi level the density of states, per eV and atom and averaged over about 0.1 eV, is highest (0.59) at +0.75 eV. Within 1.5 eV of the Fermi level it is lowest (0.22) at −0.50 eV.", "The rest of the states lies in shells that aren't named, such as most elements' outer s, or in no orbital, as between the atoms. At the Fermi level it is so large that the named shells are a poor description. Most metals' empty p shells aren't projected on, so their neighbours' counts and shares take in part of that weight."]}, "run_times": {"this_property": ["Our DFT code, r²SCAN single point with density of states, 2 runs (12 atoms, 252 k-points, 1,200-point k-mesh for the density of states): 31 to 45 s each on 16 vCPUs (AMD EPYC).", "Of these, the runs added for the analysis of the shells (methods run: r²SCAN) used 12 vCPU-minutes.", "Of these, the runs added for the analysis of the Fermi level (methods run: r²SCAN) used 8.3 vCPU-minutes.", "A calculation may also rest on runs that weren't added for it."]}}